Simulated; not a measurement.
{"series": "A free film of Hf0.5Zr0.5O2 with faces that come from the fluorite cube's {100}, 4 layers of cations thick, at its crystal's own lattice, with 2 × (O replaced by 2 F) on each face of the cell", "what_changes": "the phase and its face", "about": "These values are gathered from the members' own records, and the series may have further members that aren't given here. A pair of members is compared in the methods that have both. The methods disagree on it if two put it in opposite orders, each by more than any stated margin, and it's otherwise too close to tell if one is within that margin. Signs are counted likewise. A percentage is null where the mean size is within the margin. Agreement between methods doesn't show that they're right.", "quantities": [{"quantity": "the mean surface energy of its two faces, against free HF and H2O at 0 K, in J/m²", "methods_and_checks": ["Single points, in VASP unless another code is named, on r²SCAN+rVV10 structures that the learned potential PET-MAD searched, at 0 K with static nuclei. One-shot HSE06 is HSE06's energy and levels on r²SCAN+rVV10's orbitals, without self-consistency. It hasn't been checked against measurements. A search with twice the effort, from another seed, found a lower form, by over 0.02 J/m², in 3 of 34 films with an ending or moved ions that keep their phase. The largest gain was 0.09 J/m², or 8% of their mean surface energy. The records give the forms so found, but a film with no such start may have missed as much."], "members": [{"member": "monoclinic (P2₁/c), (001)", "r²SCAN+rVV10": -0.958, "r²SCAN": -1.101, "PBEsol": -0.911, "LDA": -1.031, "one-shot HSE06": -0.98, "HSE06": -0.985}, {"member": "polar orthorhombic (Pca2₁), (001)", "note": "It has left its phase, as it was cut."}, {"member": "polar orthorhombic (Pca2₁), (010)", "note": "It lies on another cut of the crystal than the one that breaks the fewest bonds, on which it ended higher or left its phase. Like films may lie on either cut, and a difference between them can be mainly due to that. The bare film that its change counts from lies on another cut of the crystal, so that change includes rearranging the film from one cut to the other. The bare film that its change counts from is only metastable, 0.34 J/m² over one that has left the phase, in r²SCAN+rVV10.", "r²SCAN+rVV10": -1.319, "r²SCAN": -1.462, "PBEsol": -1.21, "LDA": -1.367, "one-shot HSE06": -1.312, "HSE06": -1.315}, {"member": "polar orthorhombic (Pca2₁), (100)", "note": "The bare film that its change counts from is only metastable, 0.03 J/m² over one that has left the phase, in r²SCAN+rVV10.", "r²SCAN+rVV10": -1.091, "r²SCAN": -1.236, "PBEsol": -1.024, "LDA": -1.153, "one-shot HSE06": -1.087, "HSE06": -1.092}, {"member": "tetragonal (P4₂/nmc), (001)", "note": "It has left its phase, as it was cut, and its middle fits the polar orthorhombic (Pca2₁) crystal. The bare film that its change counts from is only metastable, 0.06 J/m² over one that has left the phase, in r²SCAN+rVV10."}, {"member": "tetragonal (P4₂/nmc), (110)", "note": "It has left its phase, as it was cut, and its middle fits the monoclinic (P2₁/c) crystal."}], "agreement": {"margin": 0.02, "all methods": {"on_each_member's_sign": {"agree": 3, "disagree": 0}, "on_each_pair's_order": {"agree": 3, "disagree": 0}}, "r²SCAN against r²SCAN+rVV10": {"on_each_member's_sign": {"agree": 3, "disagree": 0}, "on_each_pair's_order": {"agree": 3, "disagree": 0}, "mean_difference": -0.144, "mean_absolute_difference_as_percent_of_the_mean_size": 12.8, "mean_absolute_difference_in_changes_between_members_as_percent_of_their_mean_size": 0.6}, "PBEsol against r²SCAN+rVV10": {"on_each_member's_sign": {"agree": 3, "disagree": 0}, "on_each_pair's_order": {"agree": 3, "disagree": 0}, "mean_difference": 0.0743, "mean_absolute_difference_as_percent_of_the_mean_size": 6.6, "mean_absolute_difference_in_changes_between_members_as_percent_of_their_mean_size": 17.2}, "LDA against r²SCAN+rVV10": {"on_each_member's_sign": {"agree": 3, "disagree": 0}, "on_each_pair's_order": {"agree": 3, "disagree": 0}, "mean_difference": -0.061, "mean_absolute_difference_as_percent_of_the_mean_size": 5.4, "mean_absolute_difference_in_changes_between_members_as_percent_of_their_mean_size": 6.9}, "one-shot HSE06 against r²SCAN+rVV10": {"on_each_member's_sign": {"agree": 3, "disagree": 0}, "on_each_pair's_order": {"agree": 3, "disagree": 0}, "mean_difference": -0.00367, "mean_absolute_difference_as_percent_of_the_mean_size": 1.0, "mean_absolute_difference_in_changes_between_members_as_percent_of_their_mean_size": 8.0}, "HSE06 against r²SCAN+rVV10": {"on_each_member's_sign": {"agree": 3, "disagree": 0}, "on_each_pair's_order": {"agree": 3, "disagree": 0}, "mean_difference": -0.008, "mean_absolute_difference_as_percent_of_the_mean_size": 1.0, "mean_absolute_difference_in_changes_between_members_as_percent_of_their_mean_size": 8.6}}}, {"quantity": "the film's energy over the compound's usual crystal, against free HF and H2O at 0 K, in meV per cation", "methods_and_checks": ["Single points, in VASP unless another code is named, on r²SCAN+rVV10 structures that the learned potential PET-MAD searched, at 0 K with static nuclei. One-shot HSE06 is HSE06's energy and levels on r²SCAN+rVV10's orbitals, without self-consistency. It hasn't been checked against measurements. A search with twice the effort, from another seed, found a lower form, by over 0.02 J/m², in 3 of 34 films with an ending or moved ions that keep their phase. The largest gain was 0.09 J/m², or 8% of their mean surface energy. The records give the forms so found, but a film with no such start may have missed as much."], "members": [{"member": "monoclinic (P2₁/c), (001)", "r²SCAN+rVV10": -397.2, "r²SCAN": -456.9, "PBEsol": -378.2, "LDA": -427.6, "one-shot HSE06": -406.5, "HSE06": -408.7}, {"member": "polar orthorhombic (Pca2₁), (001)", "note": "It has left its phase, as it was cut.", "r²SCAN+rVV10": -553.2, "r²SCAN": -604.8, "PBEsol": -509.0, "LDA": -595.3, "one-shot HSE06": -553.2, "HSE06": -554.9}, {"member": "polar orthorhombic (Pca2₁), (010)", "note": "It lies on another cut of the crystal than the one that breaks the fewest bonds, on which it ended higher or left its phase. Like films may lie on either cut, and a difference between them can be mainly due to that. The bare film that its change counts from lies on another cut of the crystal, so that change includes rearranging the film from one cut to the other. The bare film that its change counts from is only metastable, 0.34 J/m² over one that has left the phase, in r²SCAN+rVV10.", "r²SCAN+rVV10": -507.9, "r²SCAN": -551.3, "PBEsol": -446.5, "LDA": -523.3, "one-shot HSE06": -477.5, "HSE06": -478.6}, {"member": "polar orthorhombic (Pca2₁), (100)", "note": "The bare film that its change counts from is only metastable, 0.03 J/m² over one that has left the phase, in r²SCAN+rVV10.", "r²SCAN+rVV10": -395.5, "r²SCAN": -437.2, "PBEsol": -352.4, "LDA": -415.5, "one-shot HSE06": -366.5, "HSE06": -368.1}, {"member": "tetragonal (P4₂/nmc), (001)", "note": "It has left its phase, as it was cut, and its middle fits the polar orthorhombic (Pca2₁) crystal. The bare film that its change counts from is only metastable, 0.06 J/m² over one that has left the phase, in r²SCAN+rVV10.", "r²SCAN+rVV10": -464.5, "r²SCAN": -499.2, "PBEsol": -407.4, "LDA": -512.2, "one-shot HSE06": -427.3, "HSE06": -428.8}, {"member": "tetragonal (P4₂/nmc), (110)", "note": "It has left its phase, as it was cut, and its middle fits the monoclinic (P2₁/c) crystal.", "r²SCAN+rVV10": -534.0, "r²SCAN": -583.6, "PBEsol": -492.7, "LDA": -587.4, "one-shot HSE06": -533.6, "HSE06": -535.4}], "agreement": {"margin": 3.0, "all methods": {"on_each_member's_sign": {"agree": 6, "disagree": 0}, "on_each_pair's_order": {"agree": 14, "disagree": 0, "too_close_to_tell": 1}}, "r²SCAN against r²SCAN+rVV10": {"on_each_member's_sign": {"agree": 6, "disagree": 0}, "on_each_pair's_order": {"agree": 14, "disagree": 0, "too_close_to_tell": 1}, "mean_difference": -46.8, "mean_absolute_difference_as_percent_of_the_mean_size": 9.8, "mean_absolute_difference_in_changes_between_members_as_percent_of_their_mean_size": 13.0}, "PBEsol against r²SCAN+rVV10": {"on_each_member's_sign": {"agree": 6, "disagree": 0}, "on_each_pair's_order": {"agree": 14, "disagree": 0, "too_close_to_tell": 1}, "mean_difference": 44.4, "mean_absolute_difference_as_percent_of_the_mean_size": 9.3, "mean_absolute_difference_in_changes_between_members_as_percent_of_their_mean_size": 21.0}, "LDA against r²SCAN+rVV10": {"on_each_member's_sign": {"agree": 6, "disagree": 0}, "on_each_pair's_order": {"agree": 14, "disagree": 0, "too_close_to_tell": 1}, "mean_difference": -34.8, "mean_absolute_difference_as_percent_of_the_mean_size": 7.3, "mean_absolute_difference_in_changes_between_members_as_percent_of_their_mean_size": 22.9}, "one-shot HSE06 against r²SCAN+rVV10": {"on_each_member's_sign": {"agree": 6, "disagree": 0}, "on_each_pair's_order": {"agree": 14, "disagree": 0, "too_close_to_tell": 1}, "mean_difference": 14.6, "mean_absolute_difference_as_percent_of_the_mean_size": 3.7, "mean_absolute_difference_in_changes_between_members_as_percent_of_their_mean_size": 28.4}, "HSE06 against r²SCAN+rVV10": {"on_each_member's_sign": {"agree": 6, "disagree": 0}, "on_each_pair's_order": {"agree": 14, "disagree": 0, "too_close_to_tell": 1}, "mean_difference": 13.0, "mean_absolute_difference_as_percent_of_the_mean_size": 3.8, "mean_absolute_difference_in_changes_between_members_as_percent_of_their_mean_size": 28.8}}}, {"quantity": "the film's gap, in eV", "methods_and_checks": ["Single points, in VASP unless another code is named, on r²SCAN+rVV10 structures that the learned potential PET-MAD searched, at 0 K with static nuclei. One-shot HSE06 is HSE06's energy and levels on r²SCAN+rVV10's orbitals, without self-consistency. The crystals' ionisation energies in HSE06, one-shot or self-consistent, against 9 from photoemission on oxides and GaN: 7% off on average (our mark is 10%), and 3 are too large in size; the changes between them are 71% off (mark 50%), and 24 of 27 go the right way. This missed our marks. A search with twice the effort, from another seed, found a lower form, by over 0.02 J/m², in 3 of 34 films with an ending or moved ions that keep their phase. The largest gain was 0.09 J/m², or 8% of their mean surface energy. The records give the forms so found, but a film with no such start may have missed as much. One-shot gaps are wider than self-consistent ones by 10% in TiO2, 32% in CeO2, and within 5% of them in our other compounds that had both."], "members": [{"member": "monoclinic (P2₁/c), (001)", "r²SCAN+rVV10": 4.53, "one-shot HSE06": 5.75, "HSE06": 5.66}, {"member": "polar orthorhombic (Pca2₁), (001)", "note": "It has left its phase, as it was cut.", "r²SCAN+rVV10": 4.59, "one-shot HSE06": 5.82, "HSE06": 5.73}, {"member": "polar orthorhombic (Pca2₁), (010)", "note": "It lies on another cut of the crystal than the one that breaks the fewest bonds, on which it ended higher or left its phase. Like films may lie on either cut, and a difference between them can be mainly due to that. The bare film that its change counts from lies on another cut of the crystal, so that change includes rearranging the film from one cut to the other. The bare film that its change counts from is only metastable, 0.34 J/m² over one that has left the phase, in r²SCAN+rVV10.", "r²SCAN+rVV10": 4.69, "one-shot HSE06": 5.96, "HSE06": 5.87}, {"member": "polar orthorhombic (Pca2₁), (100)", "note": "The bare film that its change counts from is only metastable, 0.03 J/m² over one that has left the phase, in r²SCAN+rVV10.", "r²SCAN+rVV10": 4.68, "one-shot HSE06": 5.93, "HSE06": 5.84}, {"member": "tetragonal (P4₂/nmc), (001)", "note": "It has left its phase, as it was cut, and its middle fits the polar orthorhombic (Pca2₁) crystal. The bare film that its change counts from is only metastable, 0.06 J/m² over one that has left the phase, in r²SCAN+rVV10.", "r²SCAN+rVV10": 4.55, "one-shot HSE06": 5.83, "HSE06": 5.74}, {"member": "tetragonal (P4₂/nmc), (110)", "note": "It has left its phase, as it was cut, and its middle fits the monoclinic (P2₁/c) crystal.", "r²SCAN+rVV10": 4.46, "one-shot HSE06": 5.68, "HSE06": 5.59}], "agreement": {"margin": 0.05, "all methods": {"on_each_member's_sign": {"agree": 6, "disagree": 0}, "on_each_pair's_order": {"agree": 12, "disagree": 0, "too_close_to_tell": 3}}, "one-shot HSE06 against r²SCAN+rVV10": {"on_each_member's_sign": {"agree": 6, "disagree": 0}, "on_each_pair's_order": {"agree": 12, "disagree": 0, "too_close_to_tell": 3}, "mean_difference": 1.24, "mean_absolute_difference_as_percent_of_the_mean_size": 27.2, "mean_absolute_difference_in_changes_between_members_as_percent_of_their_mean_size": 28.7}, "HSE06 against r²SCAN+rVV10": {"on_each_member's_sign": {"agree": 6, "disagree": 0}, "on_each_pair's_order": {"agree": 12, "disagree": 0, "too_close_to_tell": 3}, "mean_difference": 1.16, "mean_absolute_difference_as_percent_of_the_mean_size": 25.2, "mean_absolute_difference_in_changes_between_members_as_percent_of_their_mean_size": 28.7}}}, {"quantity": "the crystal's ionisation energy through the film's faces, as their mean, in eV", "methods_and_checks": ["Single points, in VASP unless another code is named, on r²SCAN+rVV10 structures that the learned potential PET-MAD searched, at 0 K with static nuclei. One-shot HSE06 is HSE06's energy and levels on r²SCAN+rVV10's orbitals, without self-consistency. The crystals' ionisation energies in HSE06, one-shot or self-consistent, against 9 from photoemission on oxides and GaN: 7% off on average (our mark is 10%), and 3 are too large in size; the changes between them are 71% off (mark 50%), and 24 of 27 go the right way. This missed our marks. A search with twice the effort, from another seed, found a lower form, by over 0.02 J/m², in 3 of 34 films with an ending or moved ions that keep their phase. The largest gain was 0.09 J/m², or 8% of their mean surface energy. The records give the forms so found, but a film with no such start may have missed as much. One-shot gaps are wider than self-consistent ones by 10% in TiO2, 32% in CeO2, and within 5% of them in our other compounds that had both."], "members": [{"member": "monoclinic (P2₁/c), (001)", "r²SCAN+rVV10": 9.45, "one-shot HSE06": 10.19, "HSE06": 10.3}, {"member": "polar orthorhombic (Pca2₁), (001)", "note": "It has left its phase, as it was cut."}, {"member": "polar orthorhombic (Pca2₁), (010)", "note": "It lies on another cut of the crystal than the one that breaks the fewest bonds, on which it ended higher or left its phase. Like films may lie on either cut, and a difference between them can be mainly due to that. The bare film that its change counts from lies on another cut of the crystal, so that change includes rearranging the film from one cut to the other. The bare film that its change counts from is only metastable, 0.34 J/m² over one that has left the phase, in r²SCAN+rVV10.", "r²SCAN+rVV10": 8.14, "one-shot HSE06": 8.89, "HSE06": 8.94}, {"member": "polar orthorhombic (Pca2₁), (100)", "note": "The bare film that its change counts from is only metastable, 0.03 J/m² over one that has left the phase, in r²SCAN+rVV10.", "r²SCAN+rVV10": 9.42, "one-shot HSE06": 10.17, "HSE06": 10.29}, {"member": "tetragonal (P4₂/nmc), (001)", "note": "It has left its phase, as it was cut, and its middle fits the polar orthorhombic (Pca2₁) crystal. The bare film that its change counts from is only metastable, 0.06 J/m² over one that has left the phase, in r²SCAN+rVV10."}, {"member": "tetragonal (P4₂/nmc), (110)", "note": "It has left its phase, as it was cut, and its middle fits the monoclinic (P2₁/c) crystal."}], "agreement": {"margin": 0.05, "all methods": {"on_each_member's_sign": {"agree": 3, "disagree": 0}, "on_each_pair's_order": {"agree": 2, "disagree": 0, "too_close_to_tell": 1}}, "one-shot HSE06 against r²SCAN+rVV10": {"on_each_member's_sign": {"agree": 3, "disagree": 0}, "on_each_pair's_order": {"agree": 2, "disagree": 0, "too_close_to_tell": 1}, "mean_difference": 0.747, "mean_absolute_difference_as_percent_of_the_mean_size": 8.3, "mean_absolute_difference_in_changes_between_members_as_percent_of_their_mean_size": 0.8}, "HSE06 against r²SCAN+rVV10": {"on_each_member's_sign": {"agree": 3, "disagree": 0}, "on_each_pair's_order": {"agree": 2, "disagree": 0, "too_close_to_tell": 1}, "mean_difference": 0.84, "mean_absolute_difference_as_percent_of_the_mean_size": 9.3, "mean_absolute_difference_in_changes_between_members_as_percent_of_their_mean_size": 5.3}}}, {"quantity": "the energy of the change from the bare film, against free HF and H2O at 0 K, in eV for each (O replaced by 2 F)", "methods_and_checks": ["Single points, in VASP unless another code is named, on r²SCAN+rVV10 structures that the learned potential PET-MAD searched, at 0 K with static nuclei. One-shot HSE06 is HSE06's energy and levels on r²SCAN+rVV10's orbitals, without self-consistency. It hasn't been checked against measurements. A search with twice the effort, from another seed, found a lower form, by over 0.02 J/m², in 3 of 34 films with an ending or moved ions that keep their phase. The largest gain was 0.09 J/m², or 8% of their mean surface energy. The records give the forms so found, but a film with no such start may have missed as much."], "members": [{"member": "monoclinic (P2₁/c), (001)", "r²SCAN+rVV10": -2.366, "r²SCAN": -2.278, "PBEsol": -2.082, "LDA": -2.422, "one-shot HSE06": -2.073, "HSE06": -2.075}, {"member": "polar orthorhombic (Pca2₁), (010)", "note": "It lies on another cut of the crystal than the one that breaks the fewest bonds, on which it ended higher or left its phase. Like films may lie on either cut, and a difference between them can be mainly due to that. The bare film that its change counts from lies on another cut of the crystal, so that change includes rearranging the film from one cut to the other. The bare film that its change counts from is only metastable, 0.34 J/m² over one that has left the phase, in r²SCAN+rVV10.", "r²SCAN+rVV10": -2.902, "r²SCAN": -2.823, "PBEsol": -2.486, "LDA": -2.797, "one-shot HSE06": -2.591, "HSE06": -2.591}, {"member": "polar orthorhombic (Pca2₁), (100)", "note": "The bare film that its change counts from is only metastable, 0.03 J/m² over one that has left the phase, in r²SCAN+rVV10.", "r²SCAN+rVV10": -2.323, "r²SCAN": -2.224, "PBEsol": -2.015, "LDA": -2.342, "one-shot HSE06": -1.988, "HSE06": -1.99}, {"member": "tetragonal (P4₂/nmc), (001)", "note": "It has left its phase, as it was cut, and its middle fits the polar orthorhombic (Pca2₁) crystal. The bare film that its change counts from is only metastable, 0.06 J/m² over one that has left the phase, in r²SCAN+rVV10.", "r²SCAN+rVV10": -2.464, "r²SCAN": -2.355, "PBEsol": -2.131, "LDA": -2.541, "one-shot HSE06": -2.131, "HSE06": -2.132}, {"member": "tetragonal (P4₂/nmc), (110)", "note": "It has left its phase, as it was cut, and its middle fits the monoclinic (P2₁/c) crystal.", "r²SCAN+rVV10": -3.226, "r²SCAN": -3.144, "PBEsol": -2.89, "LDA": -3.3, "one-shot HSE06": -2.978, "HSE06": -2.977}], "agreement": {"margin": 0.03, "all methods": {"on_each_member's_sign": {"agree": 5, "disagree": 0}, "on_each_pair's_order": {"agree": 10, "disagree": 0}}, "r²SCAN against r²SCAN+rVV10": {"on_each_member's_sign": {"agree": 5, "disagree": 0}, "on_each_pair's_order": {"agree": 10, "disagree": 0}, "mean_difference": 0.0914, "mean_absolute_difference_as_percent_of_the_mean_size": 3.4, "mean_absolute_difference_in_changes_between_members_as_percent_of_their_mean_size": 3.3}, "PBEsol against r²SCAN+rVV10": {"on_each_member's_sign": {"agree": 5, "disagree": 0}, "on_each_pair's_order": {"agree": 10, "disagree": 0}, "mean_difference": 0.335, "mean_absolute_difference_as_percent_of_the_mean_size": 12.6, "mean_absolute_difference_in_changes_between_members_as_percent_of_their_mean_size": 12.5}, "LDA against r²SCAN+rVV10": {"on_each_member's_sign": {"agree": 5, "disagree": 0}, "on_each_pair's_order": {"agree": 10, "disagree": 0}, "mean_difference": -0.0242, "mean_absolute_difference_as_percent_of_the_mean_size": 2.5, "mean_absolute_difference_in_changes_between_members_as_percent_of_their_mean_size": 17.9}, "one-shot HSE06 against r²SCAN+rVV10": {"on_each_member's_sign": {"agree": 5, "disagree": 0}, "on_each_pair's_order": {"agree": 10, "disagree": 0}, "mean_difference": 0.304, "mean_absolute_difference_as_percent_of_the_mean_size": 11.4, "mean_absolute_difference_in_changes_between_members_as_percent_of_their_mean_size": 9.1}, "HSE06 against r²SCAN+rVV10": {"on_each_member's_sign": {"agree": 5, "disagree": 0}, "on_each_pair's_order": {"agree": 10, "disagree": 0}, "mean_difference": 0.303, "mean_absolute_difference_as_percent_of_the_mean_size": 11.4, "mean_absolute_difference_in_changes_between_members_as_percent_of_their_mean_size": 8.9}}}, {"quantity": "the mean surface stress, in N/m", "methods_and_checks": ["Single points, in VASP unless another code is named, on r²SCAN+rVV10 structures that the learned potential PET-MAD searched, at 0 K with static nuclei. One-shot HSE06 is HSE06's energy and levels on r²SCAN+rVV10's orbitals, without self-consistency. It hasn't been checked against measurements. A search with twice the effort, from another seed, found a lower form, by over 0.02 J/m², in 3 of 34 films with an ending or moved ions that keep their phase. The largest gain was 0.09 J/m², or 8% of their mean surface energy. The records give the forms so found, but a film with no such start may have missed as much."], "members": [{"member": "monoclinic (P2₁/c), (001)", "r²SCAN+rVV10": -0.59}, {"member": "polar orthorhombic (Pca2₁), (001)", "note": "It has left its phase, as it was cut."}, {"member": "polar orthorhombic (Pca2₁), (010)", "note": "It lies on another cut of the crystal than the one that breaks the fewest bonds, on which it ended higher or left its phase. Like films may lie on either cut, and a difference between them can be mainly due to that. The bare film that its change counts from lies on another cut of the crystal, so that change includes rearranging the film from one cut to the other. The bare film that its change counts from is only metastable, 0.34 J/m² over one that has left the phase, in r²SCAN+rVV10.", "r²SCAN+rVV10": 0.64}, {"member": "polar orthorhombic (Pca2₁), (100)", "note": "The bare film that its change counts from is only metastable, 0.03 J/m² over one that has left the phase, in r²SCAN+rVV10.", "r²SCAN+rVV10": -0.05}, {"member": "tetragonal (P4₂/nmc), (001)", "note": "It has left its phase, as it was cut, and its middle fits the polar orthorhombic (Pca2₁) crystal. The bare film that its change counts from is only metastable, 0.06 J/m² over one that has left the phase, in r²SCAN+rVV10."}, {"member": "tetragonal (P4₂/nmc), (110)", "note": "It has left its phase, as it was cut, and its middle fits the monoclinic (P2₁/c) crystal."}]}, {"quantity": "the vacuum's level beside the polarisation's negative face, over that beside its positive one, in eV", "methods_and_checks": ["Single points, in VASP unless another code is named, on r²SCAN+rVV10 structures that the learned potential PET-MAD searched, at 0 K with static nuclei. One-shot HSE06 is HSE06's energy and levels on r²SCAN+rVV10's orbitals, without self-consistency. It hasn't been checked against measurements. A search with twice the effort, from another seed, found a lower form, by over 0.02 J/m², in 3 of 34 films with an ending or moved ions that keep their phase. The largest gain was 0.09 J/m², or 8% of their mean surface energy. The records give the forms so found, but a film with no such start may have missed as much."], "members": [{"member": "polar orthorhombic (Pca2₁), (001)", "note": "It has left its phase, as it was cut.", "r²SCAN+rVV10": 0.0, "r²SCAN": 0.0, "PBEsol": 0.0, "LDA": 0.0}, {"member": "polar orthorhombic (Pca2₁), (100)", "note": "The bare film that its change counts from is only metastable, 0.03 J/m² over one that has left the phase, in r²SCAN+rVV10.", "r²SCAN+rVV10": 0.03, "r²SCAN": 0.03, "PBEsol": 0.02, "LDA": 0.03}], "agreement": {"margin": 0.05, "all methods": {"on_each_member's_sign": {"agree": 0, "disagree": 0, "too_close_to_tell": 2}, "on_each_pair's_order": {"agree": 0, "disagree": 0, "too_close_to_tell": 1}}, "r²SCAN against r²SCAN+rVV10": {"on_each_member's_sign": {"agree": 0, "disagree": 0, "too_close_to_tell": 2}, "on_each_pair's_order": {"agree": 0, "disagree": 0, "too_close_to_tell": 1}, "mean_difference": 0.0, "mean_absolute_difference_as_percent_of_the_mean_size": null, "mean_absolute_difference_in_changes_between_members_as_percent_of_their_mean_size": null}, "PBEsol against r²SCAN+rVV10": {"on_each_member's_sign": {"agree": 0, "disagree": 0, "too_close_to_tell": 2}, "on_each_pair's_order": {"agree": 0, "disagree": 0, "too_close_to_tell": 1}, "mean_difference": -0.005, "mean_absolute_difference_as_percent_of_the_mean_size": null, "mean_absolute_difference_in_changes_between_members_as_percent_of_their_mean_size": null}, "LDA against r²SCAN+rVV10": {"on_each_member's_sign": {"agree": 0, "disagree": 0, "too_close_to_tell": 2}, "on_each_pair's_order": {"agree": 0, "disagree": 0, "too_close_to_tell": 1}, "mean_difference": 0.0, "mean_absolute_difference_as_percent_of_the_mean_size": null, "mean_absolute_difference_in_changes_between_members_as_percent_of_their_mean_size": null}}}, {"quantity": "the polar shift in the film's middle, as a percentage of the crystal's", "methods_and_checks": ["Single points, in VASP unless another code is named, on r²SCAN+rVV10 structures that the learned potential PET-MAD searched, at 0 K with static nuclei. One-shot HSE06 is HSE06's energy and levels on r²SCAN+rVV10's orbitals, without self-consistency. It hasn't been checked against measurements. A search with twice the effort, from another seed, found a lower form, by over 0.02 J/m², in 3 of 34 films with an ending or moved ions that keep their phase. The largest gain was 0.09 J/m², or 8% of their mean surface energy. The records give the forms so found, but a film with no such start may have missed as much."], "members": [{"member": "polar orthorhombic (Pca2₁), (001)", "note": "It has left its phase, as it was cut."}, {"member": "polar orthorhombic (Pca2₁), (010)", "note": "It lies on another cut of the crystal than the one that breaks the fewest bonds, on which it ended higher or left its phase. Like films may lie on either cut, and a difference between them can be mainly due to that. The bare film that its change counts from lies on another cut of the crystal, so that change includes rearranging the film from one cut to the other. The bare film that its change counts from is only metastable, 0.34 J/m² over one that has left the phase, in r²SCAN+rVV10.", "r²SCAN+rVV10": 93.0}, {"member": "polar orthorhombic (Pca2₁), (100)", "note": "The bare film that its change counts from is only metastable, 0.03 J/m² over one that has left the phase, in r²SCAN+rVV10.", "r²SCAN+rVV10": 101.0}]}]}